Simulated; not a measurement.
{"title": "BH₃(g) → BH₂* + H*, at the two atoms of one dimer (bare Ge and bare Sn) on otherwise H-covered Ge(001)-2×1", "sort": "dissociative adsorption", "process": "epitaxy on Ge from the vapour, or its doping, pretreatment or contamination", "equation": "BH₃(g) → BH₂* + H*", "surface": "H-covered Ge(001)-2×1: rows of dimers, eight to a cell. Each dangling bond bears H, except at the reacting site. The site is the two atoms of one dimer (Ge and Sn), which are bare. What it costs to uncover a site isn't counted. In the equation, * marks a group on the surface.", "molecules": ["borane"], "series": [{"series": "dissociative adsorption, as the site's atoms change (reaction: BH₃(g) → BH₂* + H*; crystal: Ge; face: (001)-2×1; cover of the other sites: H; site: the two atoms of one dimer)", "what_changes": "the site's atoms", "here": "at the two atoms of one dimer (bare Ge and bare Sn)"}, {"series": "dissociative adsorption, as the reaction changes (crystal: Ge; face: (001)-2×1; cover of the other sites: H; at the two atoms of one dimer (bare Ge and bare Sn))", "what_changes": "the reaction", "here": "BH₃(g) → BH₂* + H*"}, {"series": "dissociative adsorption, as the cover of the other sites changes (reaction: BH₃(g) → BH₂* + H*; crystal: Ge; face: (001)-2×1; at the two atoms of one dimer (bare Ge and bare Sn))", "what_changes": "the cover of the other sites", "here": "H"}], "method": {"slab": "The slab has 7 atomic layers, and was built at the bulk's r²SCAN+rVV10 lattice constants. Its lowest two layers are held, as is the underside's ending of H. The top's reconstruction and cover were chosen, and weren't tested against others. For this record DFT relaxed all but the 64 held atoms of the slab's 158 (SnGe₁₁₁H₄₆), in a periodic cell of 16.00 by 16.00 Å at 90° (2.56 nm²) that is 25 Å high.", "dft": "Plane-wave PAW DFT in our DFT code, with a cutoff of 510 eV (around which the plane waves fade out), the single k-point (0.25, 0.25), Gaussian smearing of 0.02 eV and a dipole correction. Each gas is one molecule in a box, at the same cutoff. Structures were converged on r²SCAN+rVV10's own forces, to 0.03 eV/Å unless a doubt says otherwise, by our optimiser, in which a learned potential only chooses the next point. Each energy is then a single point with a search for lower electronic states, magnetic ones included. The values in HSE06-D3(BJ), rev-vdW-DF2 and RPBE are such single points on r²SCAN+rVV10's structures, and not those methods' own minima or saddles. RPBE has no dispersion term, so can put a state that dispersion binds, as it does a large adsorbed molecule, far too high.", "search": "Paths were searched with the potential PET-MAD (PET-MAD-S 1.6, learned from r²SCAN without spin), with D3(BJ) added. From 2 choices of reacting atoms it relaxed 100 poses with the bonds half made, tried to climb from 16 of them to saddles, and drove the bonds from 10 other starts, and found 13 paths, repeats included. The choices were of these sorts: BH₂ goes to the Ge atom and H to the Sn atom; BH₂ goes to the Sn atom and H to the Ge atom. 4 of the lowest paths were then tried in DFT. The record gives one that runs downhill from the gas if there is one, and otherwise the lowest, preferring those without side reactions. Each saddle has a negative curvature in DFT, and was followed down on both sides. A lower path, or another reaction altogether, may exist. Any barrier between the gas and the path's start wasn't searched for in DFT.", "clusters": "A value “on a cluster” is the slab's in HSE06-D3(BJ), plus the named method's less HSE06-D3(BJ)'s on H15BGe8Sn, which is cut from each structure around the reacting atoms, with H on its 12 cut bonds. A gas is its own cluster. Those runs are our DFT code's, all-electron and scalar-relativistic, with the functionals in x2c-TZVPPall with added diffuse functions, and with no counterpoise correction. Whatever the cluster leaves out, such as most of a molecule's binding by dispersion, stays the hybrid's. As a test of the cut, the change from r²SCAN+rVV10 to HSE06-D3(BJ) in the barrier differs by 0.00 eV between cluster and slab, or 2% of that value.", "zero_point_terms": "They are harmonic, from the vibrations of 10 atoms at and around the reacting bonds, with all the others held. Each is for r²SCAN+rVV10's own states, and needn't suit a method whose value is between others.", "warnings": "The optimiser's points go through the program's interface for dynamics, which can warn of a trajectory's energy whenever the search jumps to an unrelated structure. A real change of electronic state at a given structure shows against its single point, and is then listed as a doubt."}, "known_errors": ["This sort of step missed our check against measurements. Against 3 measured activation energies of hydrides' and HCl's sticking on Si(001) and Ge(001), with zero-point terms added and the lowest of our mechanisms for each, r²SCAN+rVV10 was off by 0.33 eV on average (98% of their mean size), and too low in each. On the same structures the error was 0.26 eV (77%) in HSE06-D3(BJ), 0.21 eV (62%) in rev-vdW-DF2, 0.19 eV (57%) in RPBE. An apparent activation energy of sticking is only a rough measure of the saddle's energy from the gas.", "In 94 random steps of this kind, a second search with two to four times the tries found a path more than 0.1 eV lower, or one with no barrier, in 6, where barriers averaged 1.0 eV. Six slower ones hadn't ended, and neither search can find a mechanism that wasn't among its routes.", "On our structures, mostly of non-metals, VASP's single points repeated 133 of r²SCAN+rVV10's barriers to 0.008 eV on average (1% of their mean size), and 159 reaction energies to 0.012 eV (1%). A finer k-mesh moved such values by under 0.01 eV on average (under 1%), and by 0.17 eV at most.", "Energies are electronic ones, extrapolated to no smearing, with no zero-point, thermal or entropy terms and no spin–orbit coupling. They hold for this slab and coverage, and the slab's size wasn't varied for this case."], "reacting_bonds": {"site_and_mechanism": "BH₂ goes to the Sn atom and H to the Ge atom", "bonds_to_form": ["B159–Sn12", "H160–Ge11"], "bonds_to_break": ["B159–H160"]}, "outcome": "One saddle was found on the path.", "values": [{"quantity": "barrier", "definition": "The energy of the saddle less that of the path's start.", "eV": {"r²SCAN+rVV10": 0.21, "HSE06-D3(BJ)": 0.2, "rev-vdW-DF2": 0.3, "RPBE": 0.32, "ωB97M-V on a cluster": 0.15}, "agreement": "The slab's 3 methods with dispersion span 0.10 eV, or 48% of r²SCAN+rVV10's value.", "zero_point_term_to_add_eV": {"r²SCAN+rVV10": -0.06}}, {"quantity": "saddle's energy from the gas", "definition": "The energy of the saddle less that of the reactants apart. It's negative where the saddle lies below the gas's level.", "eV": {"r²SCAN+rVV10": -1.1, "HSE06-D3(BJ)": -1.06, "rev-vdW-DF2": -0.76, "RPBE": -0.45, "ωB97M-V on a cluster": -0.93}, "agreement": "The slab's 3 methods with dispersion agree on the sign, and span 0.34 eV, or 31% of r²SCAN+rVV10's value. RPBE, without dispersion, has the same sign as r²SCAN+rVV10.", "zero_point_term_to_add_eV": {"r²SCAN+rVV10": 0.03}}, {"quantity": "reverse barrier", "definition": "The energy of the saddle less that of the path's end.", "eV": {"r²SCAN+rVV10": 0.36, "HSE06-D3(BJ)": 0.39, "rev-vdW-DF2": 0.36, "RPBE": 0.36, "ωB97M-V on a cluster": 0.39}, "agreement": "The slab's 3 methods with dispersion span 0.03 eV, or 8% of r²SCAN+rVV10's value.", "zero_point_term_to_add_eV": {"r²SCAN+rVV10": -0.03}}, {"quantity": "adsorption energy", "definition": "The energy of the path's start less that of the reactants apart. It's negative where the gas binds, before it reacts. Only places near the reacting sites were searched.", "eV": {"r²SCAN+rVV10": -1.31, "HSE06-D3(BJ)": -1.26, "rev-vdW-DF2": -1.06, "RPBE": -0.77, "ωB97M-V on a cluster": -1.08}, "agreement": "The slab's 3 methods with dispersion agree on the sign, and span 0.25 eV, or 19% of r²SCAN+rVV10's value. RPBE, without dispersion, has the same sign as r²SCAN+rVV10.", "zero_point_term_to_add_eV": {"r²SCAN+rVV10": 0.08}}, {"quantity": "reaction energy", "definition": "The energy of the path's end less that of the reactants apart. It's negative where the step releases energy. The product is the minimum in which this path ends, and may not be the lowest.", "eV": {"r²SCAN+rVV10": -1.46, "HSE06-D3(BJ)": -1.45, "rev-vdW-DF2": -1.12, "RPBE": -0.81, "ωB97M-V on a cluster": -1.32}, "agreement": "The slab's 3 methods with dispersion agree on the sign, and span 0.34 eV, or 23% of r²SCAN+rVV10's value. RPBE, without dispersion, has the same sign as r²SCAN+rVV10.", "zero_point_term_to_add_eV": {"r²SCAN+rVV10": 0.06}}], "rate_constants": {"about": "log₁₀ of rates in s⁻¹ over one saddle at one site, by harmonic transition-state theory. Each takes its method's energies, and r²SCAN+rVV10's quantum vibrations of the atoms that the zero-point terms cover, with those under 50 cm⁻¹ raised to that. The spread is that of the methods with dispersion. It isn't the whole error, since tunnelling, other paths, anharmonic motion and the other atoms' entropy are left out. None is given where a barrier is too low for the theory, or from a molecule that the method binds by under 3kT. They haven't been checked against measurements, and aren't rates of growth or etching.", "tables": [{"of": "From the path's start over the saddle. The molecule can desorb instead, so this doesn't rank gases by how readily they react.", "rates": [{"celsius": 300, "log10_per_second": {"r²SCAN+rVV10": 11.4, "HSE06-D3(BJ)": 11.4, "rev-vdW-DF2": 10.6, "RPBE": 10.4, "ωB97M-V on a cluster": 11.9}, "spread_in_decades": 1.3}, {"celsius": 400, "log10_per_second": {"r²SCAN+rVV10": 11.6, "HSE06-D3(BJ)": 11.7, "rev-vdW-DF2": 10.9, "RPBE": 10.8, "ωB97M-V on a cluster": 12.1}, "spread_in_decades": 1.2}, {"celsius": 500, "log10_per_second": {"r²SCAN+rVV10": 11.8, "HSE06-D3(BJ)": 11.8, "rev-vdW-DF2": 11.2, "RPBE": 11.1, "ωB97M-V on a cluster": 12.2}, "spread_in_decades": 1.0}]}, {"of": "Backwards from the path's end over the saddle.", "rates": [{"celsius": 300, "log10_per_second": {"r²SCAN+rVV10": 10.0, "HSE06-D3(BJ)": 9.8, "rev-vdW-DF2": 10.0, "RPBE": 10.0, "ωB97M-V on a cluster": 9.8}, "spread_in_decades": 0.2}, {"celsius": 400, "log10_per_second": {"r²SCAN+rVV10": 10.5, "HSE06-D3(BJ)": 10.3, "rev-vdW-DF2": 10.5, "RPBE": 10.5, "ωB97M-V on a cluster": 10.3}, "spread_in_decades": 0.2}, {"celsius": 500, "log10_per_second": {"r²SCAN+rVV10": 10.9, "HSE06-D3(BJ)": 10.7, "rev-vdW-DF2": 10.9, "RPBE": 10.8, "ωB97M-V on a cluster": 10.7}, "spread_in_decades": 0.2}]}]}, "states": {"about": "All of these are r²SCAN+rVV10's, unless a key names another method. An atom's number is its place in the cell, and a bonded neighbour is any atom within about 1.3 times the sum of the covalent radii, which at a saddle can be a mere contact. Energies count from the surface before the step, with any arriving gas far away. An imaginary wavenumber is from DFT's curvature along a direction that the optimiser's model gave, so its size is a lower limit. Stiff vibrations are the harmonic ones above 1300 cm⁻¹, of the atoms around the reacting bonds alone. Bader's charges are left out where their basins were doubtful, and on a slab with covalent bonds between like atoms, where their signs can mislead. Löwdin's are on another scale, and are too positive by the electrons that their orbitals miss, as their mean shows. A slab's gap and edges are those of the whole thin slab at its k-points, surface states and underside included, so they aren't the material's own. Those points omit Γ, so they can overstate even the slab's gap, and serve only to compare states. Where a molecule has no bound empty level, its LUMO is a state of its box. The dipole is the whole cell's, and is positive where its positive end is on top.", "in_order": [{"state": "the surface before the step", "is": "a minimum", "bonded_neighbours_Å": {"Ge11": "Ge23 2.43, Ge27 2.43, Sn12 2.73", "Sn12": "Ge28 2.71, Ge24 2.71, Ge11 2.73"}, "loewdin_charges_e": {"Ge11": 0.16, "Sn12": 0.08, "mean of all atoms": 0.03}, "gap_eV": {"r²SCAN+rVV10": 1.06, "HSE06-D3(BJ)": 1.44}, "band_edges_from_the_vacuum_eV": {"r²SCAN+rVV10": {"highest_filled": -5.06, "lowest_empty": -4.01}, "HSE06-D3(BJ)": {"highest_filled": -5.22, "lowest_empty": -3.78}}, "dipole_e_Å": 0.17}, {"state": "the arriving gas", "is": "a molecule of BH₃", "lengths_Å": {"B159–H160": 1.19}, "stiff_vibrations_per_cm": [2560, 2691, 2692], "bonded_neighbours_Å": {"B159": "H161 1.19, H162 1.19, H160 1.19", "H160": "B159 1.19"}, "loewdin_charges_e": {"B159": 0.02, "H160": 0.06, "mean of all atoms": 0.05}, "homo_lumo_gap_eV": {"r²SCAN+rVV10": 6.27, "HSE06-D3(BJ)": 7.17}}, {"state": "the path's start", "is": "a minimum", "energy_eV": -1.31, "lengths_Å": {"B159–Sn12": 2.44, "H160–Ge11": 1.74, "B159–H160": 1.33}, "stiff_vibrations_per_cm": [1410, 1703, 2550, 2658], "bonded_neighbours_Å": {"Ge11": "H160 1.74, B159 2.22, Ge23 2.44, Ge27 2.44, Sn12 2.82", "Sn12": "B159 2.44, Ge24 2.67, Ge28 2.67, Ge11 2.82", "B159": "H161 1.19, H162 1.19, H160 1.33, Ge11 2.22, Sn12 2.44", "H160": "B159 1.33, Ge11 1.74"}, "loewdin_charges_e": {"Ge11": 0.26, "Sn12": 0.27, "B159": -0.48, "H160": 0.12, "mean of all atoms": 0.03}, "gap_eV": {"r²SCAN+rVV10": 1.72, "HSE06-D3(BJ)": 2.1}, "dipole_e_Å": 0.09, "other_bonds_since_the_reactants": "Ge11–B159 formed"}, {"state": "the saddle", "is": "a saddle", "energy_eV": -1.1, "lengths_Å": {"B159–Sn12": 2.26, "H160–Ge11": 1.58, "B159–H160": 1.87}, "angles_deg": {"H160–B159–Sn12": 122, "B159–H160–Ge11": 83}, "imaginary_wavenumber_per_cm": 484, "stiff_vibrations_per_cm": [1906, 2565, 2680], "bonded_neighbours_Å": {"Ge11": "H160 1.58, B159 2.30, Ge23 2.43, Ge27 2.43, Sn12 2.89", "Sn12": "B159 2.26, Ge28 2.64, Ge24 2.64, Ge11 2.89", "B159": "H161 1.19, H162 1.19, Sn12 2.26, Ge11 2.30", "H160": "Ge11 1.58"}, "loewdin_charges_e": {"Ge11": 0.14, "Sn12": 0.36, "B159": -0.41, "H160": 0.06, "mean of all atoms": 0.03}, "gap_eV": {"r²SCAN+rVV10": 1.8, "HSE06-D3(BJ)": 2.19}, "dipole_e_Å": 0.1}, {"state": "the path's end", "is": "a minimum", "energy_eV": -1.46, "lengths_Å": {"B159–Sn12": 2.22, "H160–Ge11": 1.55, "B159–H160": 2.97}, "stiff_vibrations_per_cm": [1991, 2511, 2593], "bonded_neighbours_Å": {"Ge11": "H160 1.55, B159 2.13, Ge23 2.45, Ge27 2.45, Sn12 3.25", "Sn12": "B159 2.22, Ge24 2.60, Ge28 2.60, Ge11 3.25", "B159": "H162 1.20, H161 1.20, Ge11 2.13, Sn12 2.22", "H160": "Ge11 1.55"}, "loewdin_charges_e": {"Ge11": 0.24, "Sn12": 0.61, "B159": -0.63, "H160": -0.03, "mean of all atoms": 0.03}, "gap_eV": {"r²SCAN+rVV10": 1.3, "HSE06-D3(BJ)": 1.68}, "dipole_e_Å": 0.02, "other_bonds_since_the_reactants": "Ge11–B159 formed"}]}, "structures": {"about": "Positions in Å of the reacting groups and the atoms that hold them, with the vacuum along +z. The slab is periodic in its plane, so two bonded atoms may be printed a cell apart. The minima and saddles are r²SCAN+rVV10's.", "the path's start": "Ge11 8.89 8.00 15.11; Sn12 11.61 8.00 15.84; Ge23 8.12 5.93 14.06; Ge24 11.87 5.99 14.10; Ge27 8.12 10.07 14.06; Ge28 11.87 10.01 14.10; B159 9.58 8.00 17.21; H160 8.33 8.00 16.75; H161 9.67 6.95 17.77; H162 9.67 9.05 17.77", "the saddle": "Ge11 8.65 8.00 15.26; Sn12 11.51 8.00 15.72; Ge23 8.12 5.95 14.07; Ge24 11.89 5.96 14.09; Ge27 8.12 10.05 14.07; Ge28 11.89 10.04 14.09; B159 9.83 8.01 17.24; H160 8.03 8.00 16.71; H161 9.69 6.96 17.79; H162 9.69 9.06 17.78", "the path's end": "Ge11 8.16 8.00 15.55; Sn12 11.41 8.00 15.54; Ge23 8.07 6.03 14.10; Ge24 11.95 5.93 14.08; Ge27 8.07 9.97 14.10; Ge28 11.95 10.08 14.08; B159 9.73 8.00 16.99; H160 6.83 8.00 16.33; H161 9.66 6.96 17.58; H162 9.66 9.04 17.59"}, "run_times": ["relaxations with the learned potential PET-MAD and D3(BJ) (158 atoms): 48 s on 8 vCPUs (AMD EPYC).", "r²SCAN+rVV10 relaxation in our DFT code, with the learned potential PET-MAD choosing the steps, 6 runs (158 to 162 atoms): 89 to 652 s each on 16 vCPUs (AMD EPYC, Intel Xeon).", "r²SCAN+rVV10 single point in our DFT code, with a search for lower electronic states, 9 runs (158 to 162 atoms): 179 to 1,297 s each on 16 vCPUs (AMD EPYC, Intel Xeon, Intel Xeon 6975P-C).", "search for the step's paths with the learned potential PET-MAD and D3(BJ) (162 atoms): 2,832 s on 16 vCPUs (Intel Xeon).", "r²SCAN+rVV10 relaxation of a molecule in our DFT code, with the learned potential PET-MAD choosing the steps (4 atoms): 18 s on 8 vCPUs (AMD EPYC).", "r²SCAN+rVV10 single point of a molecule in our DFT code, with a search for lower electronic states (4 atoms): 20 s on 8 vCPUs (AMD EPYC).", "r²SCAN+rVV10 search for saddles and their ends in our DFT code, with the learned potential PET-MAD choosing the steps (162 atoms): 2,663 s on 16 vCPUs (Intel Xeon).", "rev-vdW-DF2 single point of a molecule in our DFT code, with a search for lower electronic states (4 atoms): 9 s on 8 vCPUs (AMD EPYC).", "RPBE single point of a molecule in our DFT code, with a search for lower electronic states (4 atoms): 6 s on 8 vCPUs (AMD EPYC).", "HSE06-D3(BJ) single point of a molecule in our DFT code, with a search for lower electronic states (4 atoms): 12 s on 8 vCPUs (AMD EPYC).", "rev-vdW-DF2 single point in our DFT code, with a search for lower electronic states (158 atoms): 492 s on 16 vCPUs (Intel Xeon).", "RPBE single point in our DFT code, with a search for lower electronic states (158 atoms): 522 s on 16 vCPUs (Intel Xeon).", "HSE06-D3(BJ) single point in our DFT code, with a search for lower electronic states (158 atoms): 45 s on one H100.", "rev-vdW-DF2 single points on 3 structures in our DFT code, with a search for lower electronic states (162 atoms): 656 s on 16 vCPUs (AMD EPYC).", "RPBE single points on 3 structures in our DFT code, with a search for lower electronic states (162 atoms): 511 s on 16 vCPUs (AMD EPYC).", "HSE06-D3(BJ) single points on 3 structures in our DFT code, with a search for lower electronic states (162 atoms): 142 s on one H100.", "r²SCAN+rVV10 force constants by finite differences in our DFT code, 4 runs (158 to 162 atoms): 2,111 to 3,632 s each on 16 vCPUs (AMD EPYC, Intel Xeon, Intel Xeon 6975P-C).", "r²SCAN+rVV10 force constants by finite differences in our DFT code (4 atoms): 39 s on 8 vCPUs (AMD EPYC).", "single points of a molecule or a capped cluster in HSE06-D3(BJ), ωB97M-V, r²SCAN+rVV10, in a triple-zeta basis, in our DFT code, 2 runs (4 to 21 atoms): 3 to 40 s each on 8 vCPUs (AMD EPYC).", "single points of a molecule or a capped cluster in HSE06-D3(BJ), ωB97M-V, r²SCAN+rVV10, in a triple-zeta basis, in our DFT code, 3 runs (25 atoms): 38 to 41 s each on 16 vCPUs (Intel Xeon, Intel Xeon 6975P-C)."]}